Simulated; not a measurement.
{"material": "NaTaO₃/La₀.₅Y₀.₅GaO₃ on SrTiO₃(001)", "family": "junctions of perovskite oxides", "design": {"substrate": "SrTiO3", "face": "001", "first": "NaTaO3", "second": "La0.5Y0.5GaO3"}, "junction": "NaTaO₃/La₀.₅Y₀.₅GaO₃ on SrTiO₃(001)", "structure": "perovskite", "substrate": "SrTiO₃", "face": "(001)", "method": {"program": "dft", "version": "0.2.0 for most permittivities and relaxations of superlattices", "settings": "PAW at 520 eV. Each layer is relaxed in r²SCAN as a strained bulk crystal. Its band edges are those of a dielectric-dependent hybrid, which is PBE0 with its share of exact exchange set once to the inverse of the layer's electronic permittivity in r²SCAN. r²SCAN adds the shifts from a finer k-mesh and from spin–orbit coupling. The potentials at the atoms of an r²SCAN superlattice line up the two layers, whose middles are held while the interfaces relax, and the barriers are the mean of its two interfaces'."}, "check_against_measurements": {"summary": "The barrier for holes was compared with five measured junctions (Schafranek et al., 2011; Treske et al., 2015; Baniecki et al., 2017; Kim et al., 2019; Hoffmann et al., 2026), which are too few for a verdict. Two of the five are photoemission values that their authors think 0.3 and 0.4 eV too small, and two more junctions were left out since laboratories disagree. Its mean error was 0.58 eV in a value, more than the measured values' mean size of 0.34 eV, and 0.43 eV in a change between two junctions, which beats predicting no change (0.73 eV) only through one of the five. Two barriers calculated as 1.1 eV were measured as 0.16 and 0.30 eV, and one calculated as −0.54 eV as 0.15 eV. HSE06, which hadn't been chosen beforehand, did better on the same five, with 0.37 eV in a value and 0.16 eV in a change. The barrier for electrons did worse than predicting no change, with a mean error of 1.2 eV on six junctions, whose values were derived from valence offsets and gaps, or from tunnelling fits that their authors call underestimates (Kim et al., 2017 and 2019; Cho et al., 2021). Alloys and the gaps are unchecked.", "properties": {"barrier for holes": {"bar": "missed, with too few cases, an error in a change of 0.43 eV, against a bar of 0.35 and 0.73 for predicting no change, and an error in a value of 0.58 eV, against a bar of 0.17", "least_change_taken_as_resolved": "0.75 eV"}}, "failed": {"barrier for electrons": "an error in a change of 0.83 eV, against a bar of 0.13 and 0.27 for predicting no change"}}, "warnings": "An alloy is one small ordered cell, the interfaces are undoped, and the atoms don't vibrate. Whether a layer could be grown, or would relax its strain, separate or take another structure, is untested. Each bulk layer keeps a centre of inversion, so a ferroelectric is calculated unpolarised. The superlattice's free planes can polarise. In five junctions with a titanate, barring their moves in the plane changed the r²SCAN line-up by up to 0.05 eV. Relaxed in the DFT code's r²SCAN, eleven alloys' lattice constants lay from 0.1% below to 0.8% above the interpolated ones, so an alloy's strains can be out by that much. Two B cations in equal amounts are in rock-salt order, whose gap may be far from a random alloy's. The layers share an AO plane at one interface and a BO₂ plane at the other, and the barriers are the mean of the two. Those planes leave no charge even where the cations' valences differ, so any electron gas is left out.", "definitions": "The barrier for electrons is the second layer's conduction edge less the first's, and that for holes is the first's valence edge less the second's. Of the four methods, the last is the result, and the only one that the check against measurements speaks of. The substrate only sets the lattice in the plane. Strain is positive under tension, against a lattice that in an alloy is interpolated linearly between calculated ones.", "barriers_from_the_first_layer_into_the_second_eV": {"r²SCAN": {"electrons": 1.554, "holes": -0.308}, "HSE06": {"electrons": 1.512, "holes": -0.22}, "dielectric-dependent hybrid": {"electrons": 1.514, "holes": -0.136}, "that hybrid with spin–orbit coupling": {"electrons": 1.622, "holes": -0.146}}, "calculated_alignment": "staggered (type II)", "layers": [{"material": "NaTaO₃", "is_an_ordered_model_of_an_alloy": false, "strains_along_the_cell_vectors_in_the_plane_percent": [0.62, 0.62], "principal_strains_in_the_plane_percent": [0.62, 0.62], "strain_along_the_growth_percent": -0.06, "mean_bonds_A": {"Ta–O": 1.984}, "mean_B_O_B_angles_degrees": {"in the plane": 158.7, "across the plane": 157.6}, "electronic_permittivity_r2scan": 4.75, "share_of_exact_exchange": 0.211, "orbitals_of_the_edges_r2scan": {"valence": {"O 2p": 0.993}, "conduction": {"O 2p": 0.014, "Ta 5d": 0.986}}, "gap_eV": {"r²SCAN": 3.165, "HSE06": 4.148, "dielectric-dependent hybrid": 4.553, "that hybrid with spin–orbit coupling": 4.452}, "structure_before_relaxing_A": {"symbols": ["O", "O", "O", "O", "O", "O", "O", "O", "O", "O", "O", "O", "Ta", "Ta", "Ta", "Ta", "Na", "Na", "Na", "Na"], "cell": [[5.524, 0.0, 0.0], [0.0, 5.524, 0.0], [0.0, 0.0, 7.736289]], "positions": [[1.2429, 1.5191, -0.193383], [4.0049, 1.2429, 0.193383], [1.5191, 4.2811, -0.193383], [4.2811, 4.0049, 0.193383], [0.276234, 0.0, 1.934072], [2.485766, 2.762, 1.934072], [1.2429, 1.5191, 4.061527], [4.0049, 1.2429, 3.674761], [1.5191, 4.2811, 4.061527], [4.2811, 4.0049, 3.674761], [-0.276234, 0.0, 5.802216], [3.038234, 2.762, 5.802216], [0.0, 0.0, 0.0], [2.762, 2.762, 0.0], [0.0, 0.0, 3.868144], [2.762, 2.762, 3.868144], [2.762, 0.0, 1.934072], [0.0, 2.762, 1.934072], [2.762, 0.0, 5.802216], [0.0, 2.762, 5.802216]]}, "structure_after_relaxing_A": {"symbols": ["O", "O", "O", "O", "O", "O", "O", "O", "O", "O", "O", "O", "Ta", "Ta", "Ta", "Ta", "Na", "Na", "Na", "Na"], "cell": [[5.524, 0.0, 0.0], [0.0, 5.524, 0.0], [0.0, 0.0, 7.760217]], "positions": [[1.204579, 1.555827, 7.489258], [3.966579, 1.206173, 0.270959], [1.557421, 4.317827, 7.489258], [4.319421, 3.968173, 0.270959], [0.378922, 0.065236, 1.940054], [2.383078, 2.827236, 1.940054], [1.204579, 1.555827, 4.151068], [3.966579, 1.206173, 3.609149], [1.557421, 4.317827, 4.151068], [4.319421, 3.968173, 3.609149], [5.145078, -0.065236, 5.820163], [3.140922, 2.696764, 5.820163], [0.0, 0.0, 0.0], [2.762, 2.762, 0.0], [0.0, 0.0, 3.880108], [2.762, 2.762, 3.880108], [2.784828, -0.115817, 1.940054], [-0.022828, 2.646183, 1.940054], [2.739172, 0.115817, 5.820163], [0.022828, 2.877817, 5.820163]]}}, {"material": "La₀.₅Y₀.₅GaO₃", "is_an_ordered_model_of_an_alloy": true, "strains_along_the_cell_vectors_in_the_plane_percent": [1.53, 1.53], "principal_strains_in_the_plane_percent": [1.53, 1.53], "strain_along_the_growth_percent": -1.16, "mean_bonds_A": {"Ga–O": 1.998}, "mean_B_O_B_angles_degrees": {"in the plane": 152.4, "across the plane": 149.5}, "electronic_permittivity_r2scan": 4.43, "share_of_exact_exchange": 0.226, "orbitals_of_the_edges_r2scan": {"valence": {"O 2p": 0.93, "Ga 3d": 0.005, "La 5p": 0.017, "La 5d": 0.034, "La 4f": 0.006}, "conduction": {"O 2s": 0.274, "O 2p": 0.128, "Ga 4s": 0.449, "La 5s": 0.009, "La 6s": 0.072, "La 4f": 0.005, "Y 5s": 0.052, "Y 4d": 0.006}}, "gap_eV": {"r²SCAN": 4.411, "HSE06": 5.44, "dielectric-dependent hybrid": 5.931, "that hybrid with spin–orbit coupling": 5.928}, "structure_before_relaxing_A": {"symbols": ["O", "O", "O", "O", "O", "O", "O", "O", "O", "O", "O", "O", "Ga", "Ga", "Ga", "Ga", "La", "Y", "La", "Y"], "cell": [[5.524, 0.0, 0.0], [0.0, 5.524, 0.0], [0.0, 0.0, 7.625418]], "positions": [[1.2429, 1.5191, -0.190629], [4.0049, 1.2429, 0.190629], [1.5191, 4.2811, -0.190629], [4.2811, 4.0049, 0.190629], [0.276209, 0.0, 1.906355], [2.485791, 2.762, 1.906355], [1.2429, 1.5191, 4.003338], [4.0049, 1.2429, 3.62208], [1.5191, 4.2811, 4.003338], [4.2811, 4.0049, 3.62208], [-0.276209, 0.0, 5.719064], [3.038209, 2.762, 5.719064], [0.0, 0.0, 0.0], [2.762, 2.762, 0.0], [0.0, 0.0, 3.812709], [2.762, 2.762, 3.812709], [2.762, 0.0, 1.906355], [0.0, 2.762, 1.906355], [2.762, 0.0, 5.719064], [0.0, 2.762, 5.719064]]}, "structure_after_relaxing_A": {"symbols": ["O", "O", "O", "O", "O", "O", "O", "O", "O", "O", "O", "O", "Ga", "Ga", "Ga", "Ga", "La", "Y", "La", "Y"], "cell": [[5.524, 0.0, 0.0], [0.0, 5.524, 0.0], [0.0, 0.0, 7.605516]], "positions": [[1.12423, 1.641312, 7.224659], [3.945037, 1.183939, 0.330464], [1.578963, 4.340061, 7.275052], [4.39977, 3.882688, 0.380857], [0.427728, 0.210211, 1.901379], [2.205933, 2.818322, 1.901379], [1.12423, 1.641312, 4.183615], [3.945037, 1.183939, 3.472294], [1.578963, 4.340061, 4.133222], [4.39977, 3.882688, 3.421901], [5.096272, -0.210211, 5.704137], [3.318067, 2.705678, 5.704137], [0.0, 0.0, -0.0], [2.762, 2.762, -0.0], [0.0, 0.0, 3.802758], [2.762, 2.762, 3.802758], [2.80163, -0.22355, 1.901379], [-0.064001, 2.479912, 1.901379], [2.72237, 0.22355, 5.704137], [0.064001, 3.044088, 5.704137]]}}], "superlattice": {"thicknesses_A": {"La₀.₅Y₀.₅GaO₃": 20.9, "NaTaO₃": 25.2}, "atoms_held": [1, 3, 6, 8, 11, 14, 17, 20, 23, 26, 29, 31, 34, 36, 39, 42, 45, 48, 51, 53, 56, 59, 63, 66, 70, 73, 76, 79, 82, 85, 89, 92, 95, 98, 102, 105, 108, 111, 115, 118], "structure_before_relaxing_A": {"symbols": ["O", "O", "O", "O", "O", "O", "O", "O", "O", "O", "O", "O", "O", "O", "O", "O", "O", "O", "O", "O", "O", "O", "O", "O", "O", "O", "O", "O", "O", "O", "O", "O", "O", "Ga", "Ga", "Ga", "Ga", "Ga", "Ga", "Ga", "Ga", "Ga", "Ga", "Ga", "La", "La", "La", "Y", "Y", "Y", "La", "La", "Y", "Y", "Y", "O", "O", "O", "O", "O", "O", "O", "O", "O", "O", "O", "O", "O", "O", "O", "O", "O", "O", "O", "O", "O", "O", "O", "O", "O", "O", "O", "O", "O", "O", "O", "O", "O", "O", "O", "O", "O", "O", "O", "Ta", "Ta", "Ta", "Ta", "Ta", "Ta", "Ta", "Ta", "Ta", "Ta", "Ta", "Ta", "Ta", "Na", "Na", "Na", "Na", "Na", "Na", "Na", "Na", "Na", "Na", "Na", "Na", "Na"], "cell": [[5.524, 0.0, 0.0], [0.0, 5.524, 0.0], [0.0, 0.0, 46.135874]], "positions": [[1.12423, 1.641312, 45.755017], [1.12423, 1.641312, 7.224659], [1.12423, 1.641312, 14.830175], [3.945037, 1.183939, 7.93598], [3.945037, 1.183939, 15.541496], [1.578963, 4.340061, 45.80541], [1.578963, 4.340061, 7.275052], [1.578963, 4.340061, 14.880568], [4.39977, 3.882688, 7.986373], [4.39977, 3.882688, 15.591889], [0.427728, 0.210211, 1.901379], [0.427728, 0.210211, 9.506895], [0.427728, 0.210211, 17.112411], [2.205933, 2.818322, 1.901379], [2.205933, 2.818322, 9.506895], [2.205933, 2.818322, 17.112411], [1.12423, 1.641312, 4.183615], [1.12423, 1.641312, 11.789131], [1.12423, 1.641312, 19.394647], [3.945037, 1.183939, 3.472294], [3.945037, 1.183939, 11.07781], [3.945037, 1.183939, 18.683326], [1.578963, 4.340061, 4.133222], [1.578963, 4.340061, 11.738738], [1.578963, 4.340061, 19.344254], [4.39977, 3.882688, 3.421901], [4.39977, 3.882688, 11.027417], [4.39977, 3.882688, 18.632933], [5.096272, 5.313789, 5.704137], [5.096272, 5.313789, 13.309653], [3.318067, 2.705678, 5.704137], [3.318067, 2.705678, 13.309653], [3.318067, 2.705678, 20.915169], [0.0, 0.0, 0.0], [0.0, 0.0, 7.605516], [0.0, 0.0, 15.211032], [2.762, 2.762, 7.605516], [2.762, 2.762, 15.211032], [0.0, 0.0, 3.802758], [0.0, 0.0, 11.408274], [0.0, 0.0, 19.01379], [2.762, 2.762, 3.802758], [2.762, 2.762, 11.408274], [2.762, 2.762, 19.01379], [2.80163, 5.30045, 1.901379], [2.80163, 5.30045, 9.506895], [2.80163, 5.30045, 17.112411], [5.459999, 2.479912, 1.901379], [5.459999, 2.479912, 9.506895], [5.459999, 2.479912, 17.112411], [2.72237, 0.22355, 5.704137], [2.72237, 0.22355, 13.309653], [0.064001, 3.044088, 5.704137], [0.064001, 3.044088, 13.309653], [0.064001, 3.044088, 20.915169], [1.204579, 1.555827, 22.584264], [1.204579, 1.555827, 30.344481], [1.204579, 1.555827, 38.104698], [3.966579, 1.206173, 23.126182], [3.966579, 1.206173, 30.886399], [3.966579, 1.206173, 38.646616], [3.966579, 1.206173, 0.270959], [1.557421, 4.317827, 22.584264], [1.557421, 4.317827, 30.344481], [1.557421, 4.317827, 38.104698], [4.319421, 3.968173, 23.126182], [4.319421, 3.968173, 30.886399], [4.319421, 3.968173, 38.646616], [4.319421, 3.968173, 0.270959], [0.378922, 0.065236, 24.795277], [0.378922, 0.065236, 32.555494], [0.378922, 0.065236, 40.315711], [2.383078, 2.827236, 24.795277], [2.383078, 2.827236, 32.555494], [2.383078, 2.827236, 40.315711], [1.204579, 1.555827, 27.006291], [1.204579, 1.555827, 34.766508], [1.204579, 1.555827, 42.526725], [3.966579, 1.206173, 26.464372], [3.966579, 1.206173, 34.224589], [3.966579, 1.206173, 41.984806], [1.557421, 4.317827, 27.006291], [1.557421, 4.317827, 34.766508], [1.557421, 4.317827, 42.526725], [4.319421, 3.968173, 26.464372], [4.319421, 3.968173, 34.224589], [4.319421, 3.968173, 41.984806], [5.145078, 5.458764, 20.915169], [5.145078, 5.458764, 28.675386], [5.145078, 5.458764, 36.435603], [5.145078, 5.458764, 44.19582], [3.140922, 2.696764, 28.675386], [3.140922, 2.696764, 36.435603], [3.140922, 2.696764, 44.19582], [0.0, 0.0, 22.855223], [0.0, 0.0, 30.61544], [0.0, 0.0, 38.375657], [2.762, 2.762, 22.855223], [2.762, 2.762, 30.61544], [2.762, 2.762, 38.375657], [2.762, 2.762, 0.0], [0.0, 0.0, 26.735331], [0.0, 0.0, 34.495548], [0.0, 0.0, 42.255765], [2.762, 2.762, 26.735331], [2.762, 2.762, 34.495548], [2.762, 2.762, 42.255765], [2.784828, 5.408183, 24.795277], [2.784828, 5.408183, 32.555494], [2.784828, 5.408183, 40.315711], [5.501172, 2.646183, 24.795277], [5.501172, 2.646183, 32.555494], [5.501172, 2.646183, 40.315711], [2.739172, 0.115817, 20.915169], [2.739172, 0.115817, 28.675386], [2.739172, 0.115817, 36.435603], [2.739172, 0.115817, 44.19582], [0.022828, 2.877817, 28.675386], [0.022828, 2.877817, 36.435603], [0.022828, 2.877817, 44.19582]]}, "structure_after_relaxing_A": {"symbols": ["O", "O", "O", "O", "O", "O", "O", "O", "O", "O", "O", "O", "O", "O", "O", "O", "O", "O", "O", "O", "O", "O", "O", "O", "O", "O", "O", "O", "O", "O", "O", "O", "O", "Ga", "Ga", "Ga", "Ga", "Ga", "Ga", "Ga", "Ga", "Ga", "Ga", "Ga", "La", "La", "La", "Y", "Y", "Y", "La", "La", "Y", "Y", "Y", "O", "O", "O", "O", "O", "O", "O", "O", "O", "O", "O", "O", "O", "O", "O", "O", "O", "O", "O", "O", "O", "O", "O", "O", "O", "O", "O", "O", "O", "O", "O", "O", "O", "O", "O", "O", "O", "O", "O", "Ta", "Ta", "Ta", "Ta", "Ta", "Ta", "Ta", "Ta", "Ta", "Ta", "Ta", "Ta", "Ta", "Na", "Na", "Na", "Na", "Na", "Na", "Na", "Na", "Na", "Na", "Na", "Na", "Na"], "cell": [[5.524, 0.0, 0.0], [0.0, 5.524, 0.0], [0.0, 0.0, 46.135874]], "positions": [[1.196049, 1.602361, 45.905185], [1.12423, 1.641312, 7.224659], [1.111623, 1.648094, 14.834539], [3.945037, 1.183939, 7.93598], [3.933577, 1.170132, 15.549132], [1.657065, 4.385324, 45.886413], [1.578963, 4.340061, 7.275052], [1.576848, 4.337483, 14.871644], [4.39977, 3.882688, 7.986373], [4.395469, 3.881669, 15.601275], [0.409876, 0.191961, 1.901311], [0.427728, 0.210211, 9.506895], [0.439652, 0.189434, 17.107402], [2.234121, 2.823789, 1.917057], [2.205933, 2.818322, 9.506895], [2.2189, 2.825688, 17.114567], [1.125098, 1.653727, 4.171347], [1.12423, 1.641312, 11.789131], [1.111982, 1.646356, 19.333519], [3.954115, 1.210152, 3.479308], [3.945037, 1.183939, 11.07781], [4.00726, 1.236804, 18.659423], [1.583361, 4.35079, 4.132896], [1.578963, 4.340061, 11.738738], [1.546536, 4.303651, 19.384154], [4.392825, 3.894136, 3.436158], [4.39977, 3.882688, 11.027417], [4.422706, 3.869389, 18.697951], [5.098334, 5.319396, 5.702858], [5.096272, 5.313789, 13.309653], [3.317763, 2.710786, 5.712113], [3.318067, 2.705678, 13.309653], [3.277399, 2.662769, 20.963393], [0.010314, -0.036457, -0.069475], [0.0, 0.0, 7.605516], [-0.0008, -0.009233, 15.216295], [2.762, 2.762, 7.605516], [2.76163, 2.765904, 15.219061], [-0.002666, -0.003465, 3.800044], [0.0, 0.0, 11.408274], [0.030315, 0.026815, 19.020618], [2.767495, 2.78712, 3.826607], [2.762, 2.762, 11.408274], [2.746465, 2.722295, 19.017656], [2.788847, 5.362431, 1.901443], [2.80163, 5.30045, 9.506895], [2.812222, 5.302902, 17.18117], [5.456418, 2.472971, 1.937263], [5.459999, 2.479912, 9.506895], [5.464534, 2.466085, 17.090018], [2.723133, 0.228699, 5.711444], [2.72237, 0.22355, 13.309653], [0.063337, 3.047708, 5.716046], [0.064001, 3.044088, 13.309653], [0.052731, 3.06045, 20.659267], [1.078404, 1.632562, 22.457644], [1.204579, 1.555827, 30.344481], [1.202675, 1.548543, 38.095803], [3.87204, 1.139821, 23.16545], [3.966579, 1.206173, 30.886399], [3.959558, 1.206596, 38.645973], [4.014894, 1.288122, 0.379218], [1.497446, 4.275282, 22.505629], [1.557421, 4.317827, 30.344481], [1.550876, 4.308938, 38.100557], [4.331493, 3.916315, 23.137478], [4.319421, 3.968173, 30.886399], [4.304223, 3.96339, 38.649849], [4.342262, 3.936147, 0.428173], [0.39737, 0.083916, 24.770176], [0.378922, 0.065236, 32.555494], [0.367321, 0.057497, 40.320281], [2.361737, 2.826971, 24.781165], [2.383078, 2.827236, 32.555494], [2.35171, 2.809019, 40.302231], [1.202593, 1.568998, 26.994313], [1.204579, 1.555827, 34.766508], [1.209094, 1.528733, 42.538528], [3.976327, 1.227808, 26.452127], [3.966579, 1.206173, 34.224589], [3.955061, 1.193038, 41.973702], [1.559623, 4.333236, 26.986636], [1.557421, 4.317827, 34.766508], [1.541888, 4.283321, 42.523515], [4.308926, 3.992, 26.440533], [4.319421, 3.968173, 34.224589], [4.296595, 3.952554, 41.966563], [5.071408, 5.36143, 20.956249], [5.152008, 5.463313, 28.66282], [5.145078, 5.458764, 36.435603], [5.12317, 5.423698, 44.202148], [3.13537, 2.706852, 28.665143], [3.140922, 2.696764, 36.435603], [3.176974, 2.671798, 44.169295], [-0.051226, 0.070891, 22.829213], [0.0, 0.0, 30.61544], [-0.002346, -0.00742, 38.408951], [2.77934, 2.801871, 22.830729], [2.762, 2.762, 30.61544], [2.754301, 2.754526, 38.354527], [2.718613, 2.758722, -0.122905], [0.002357, -0.002445, 26.722165], [0.0, 0.0, 34.495548], [-0.032694, -0.016671, 42.325636], [2.757025, 2.756422, 26.722679], [2.762, 2.762, 34.495548], [2.738545, 2.749828, 42.195817], [2.770283, 5.403973, 24.853104], [2.784828, 5.408183, 32.555494], [2.770846, 5.404518, 40.309369], [5.510947, 2.673079, 24.826391], [5.501172, 2.646183, 32.555494], [5.479609, 2.625137, 40.314766], [2.720454, 0.206299, 20.77297], [2.740255, 0.10887, 28.680952], [2.739172, 0.115817, 36.435603], [2.720828, 0.106798, 44.130964], [0.02067, 2.873057, 28.68218], [0.022828, 2.877817, 36.435603], [0.008933, 2.868152, 44.184733]]}}, "run_times": ["r²SCAN relaxation of a strained layer in the DFT code, 4 runs (20 atoms): 19 to 55 s each on 16 vCPUs (AMD EPYC).", "r²SCAN bands and permittivity of a strained layer in the DFT code, 2 runs (20 atoms): 45 to 170 s each on 16 vCPUs (AMD EPYC, Intel Xeon).", "r²SCAN, HSE06, dielectric-dependent hybrid and spin–orbit levels of a strained layer in the DFT code, 2 runs (20 atoms): 133 to 218 s each on 16 vCPUs (AMD EPYC, Intel Xeon).", "r²SCAN relaxation of the superlattice (120 atoms): 371 s on 16 vCPUs (Intel Xeon)."]}